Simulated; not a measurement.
{"material": "amorphous Sb₂₁Ga₂₀Se₄₉Te₁₀", "family": "infrared chalcogenide glasses", "design": {"base": "Se", "second": "Te", "second_percent": 10, "third": "Ga", "third_percent": 20, "fourth": "Sb", "fourth_percent": 21}, "nominal_atomic_percent": {"Ga": 20.0, "Sb": 21.0, "Se": 49.0, "Te": 10.0}, "method": "One cell of this glass, which learned potentials quenched from the melt and DFT then relaxed. One cell's values scatter about the glass's. The melts were cooled under a load, which was chosen to bring six trial glasses near their measured densities. So fast a quench leaves more disorder than a real glass has, and the composition may really crystallise or unmix. VASP then calculated the cells in r²SCAN+rVV10 at one k-point, without spin. A cell counts as relaxed if no force is over 0.15 eV/Å. A learned potential proposes how the ions follow a strain or a field, and directions in which it slides are pinned. That can leave one cell's modulus a fifth too high. The moduli are Voigt's averages, an upper bound. Neighbours are counted within 0.4 Å of the sum of their covalent radii but not across four-membered rings, and their means are over the atoms. The mean bond length averages each kind of bond's median. The formation energy is from the elements' crystals and molecules, whose runs had their own cutoff and k-meshes, with no correction. The electrons' responses are plain r²SCAN's. The spectrum is of independent electrons on a finer mesh, with the empty bands raised by HSE06's shift. Tauc's line is fitted where α is 100,000 to 400,000 per cm. The index is at 1550 nm, from that spectrum alone. The index leaves out the defects' absorption, below the Tauc gap or under 0.25 eV in r²SCAN. A nearly gapless cell's index can be a fifth from the others'.", "check_against_measurements": {"summary": "Against measurements on chalcogenide films and glasses, this method's mean error, and its root-mean-square error in a change, were: density 3% low and 4% (32 cases, and 1 with no value); Young's modulus 14% low and 20% (32 cases); index 7% high and 11% (18 cases); dielectric constant κ 4% high and 24% (8 cases, and 2 with no value); Tauc gap 22% low and 29% (27 cases). Over amorphous materials of all sorts, they were 1% high and 2% for 50 bond lengths, and 1% high and 13% for 53 coordination numbers. Between like materials the Tauc gap did no better than predicting no change. There were too few cases to judge dielectric constant κ. No formation energy or thermal conductivity was compared.", "properties": {"density": {"bar": "met", "least_change_taken_as_resolved": "10%"}, "Young's modulus": {"bar": "missed, with an error in a change of 20%, against a bar of 13% and 44% for predicting no change", "least_change_taken_as_resolved": "22%"}, "refractive index": {"bar": "missed, with an error in a change of 11%, against a bar of 3.5% and 22% for predicting no change", "least_change_taken_as_resolved": "13%"}, "mean bond length": {"bar": "missed, with an error in a change of 2.7% among films, against a bar of 2% and 22% for predicting no change", "least_change_taken_as_resolved": "4%"}, "mean coordination number": {"bar": "missed, with an error in a change of 13% (15% among films), against a bar of 10% and 69% for predicting no change", "least_change_taken_as_resolved": "17%"}}, "failed": {"Tauc gap, between like materials": "an error in a change of 29%, against a bar of 9% and 24% for predicting no change"}}, "atoms_in_the_cell": {"Ga": 20, "Sb": 22, "Se": 50, "Te": 10}, "density_g_per_cm3": 4.957, "youngs_modulus_gpa": 22.18, "mean_coordination": 2.902, "mean_bond_length_angstrom": 2.576, "formation_energy_ev_per_atom": -0.349, "bulk_modulus_gpa": 17.605, "shear_modulus_gpa": 8.597, "failures": [], "structure_from_the_learned_potential": {"cubic_cell_side_angstrom": 14.351, "positions_angstrom": {"Ga": [[1.803, 13.452, 7.524], [8.212, 1.777, 9.086], [11.238, 11.232, 4.872], [4.423, 3.63, 9.97], [6.391, 3.277, 6.062], [4.245, 6.433, 12.359], [0.588, 11.378, 4.625], [1.567, 11.183, 10.559], [0.172, 13.108, 13.502], [3.762, 12.111, 13.148], [8.658, 9.399, 3.121], [12.85, 0.188, 6.224], [6.562, 9.979, 6.649], [2.052, 13.075, 1.956], [13.234, 11.264, 7.952], [12.294, 2.897, 3.865], [13.497, 14.222, 10.089], [4.507, 1.047, 7.455], [5.178, 6.537, 8.33], [3.988, 1.643, 3.646]], "Sb": [[0.866, 2.532, 1.556], [12.218, 7.654, 8.781], [6.94, 11.297, 0.507], [7.596, 14.24, 12.23], [1.314, 4.879, 11.236], [7.638, 4.919, 13.056], [7.218, 11.254, 4.405], [14.223, 5.759, 2.831], [9.128, 11.059, 8.312], [6.127, 4.51, 2.108], [5.707, 7.075, 4.27], [10.904, 4.708, 0.911], [12.985, 7.7, 4.686], [11.417, 10.834, 11.403], [5.765, 10.617, 10.765], [7.869, 0.541, 4.084], [12.935, 4.686, 7.369], [12.458, 7.608, 12.753], [8.767, 5.124, 9.294], [9.344, 1.464, 14.184], [3.121, 8.011, 1.491], [13.021, 2.24, 12.688]], "Se": [[13.7, 10.145, 10.059], [9.919, 3.136, 8.175], [3.793, 13.751, 0.455], [11.761, 9.853, 6.801], [12.518, 13.41, 12.166], [8.537, 5.841, 0.971], [1.527, 11.148, 12.935], [2.761, 11.778, 3.777], [9.137, 14.247, 10.192], [13.508, 2.232, 10.112], [8.402, 11.841, 12.718], [2.47, 6.245, 3.244], [11.674, 7.212, 0.788], [9.233, 12.273, 5.833], [4.974, 10.051, 13.51], [6.61, 11.852, 8.265], [1.053, 11.183, 7.008], [8.254, 9.169, 0.746], [4.914, 9.201, 3.015], [0.385, 9.236, 3.652], [1.709, 0.752, 3.329], [6.946, 1.146, 7.131], [3.695, 1.468, 9.607], [12.069, 13.344, 8.31], [12.978, 12.87, 4.432], [3.289, 5.151, 8.547], [4.006, 13.216, 6.806], [6.891, 3.401, 10.362], [4.781, 12.991, 11.159], [1.454, 13.491, 9.972], [0.14, 3.788, 4.514], [3.87, 3.215, 1.875], [12.401, 10.083, 13.614], [3.773, 4.033, 12.294], [11.007, 9.878, 3.002], [8.373, 8.723, 7.647], [7.728, 3.211, 4.005], [6.973, 5.389, 7.052], [11.119, 1.631, 5.519], [5.106, 6.683, 0.289], [4.008, 2.862, 5.786], [12.915, 5.417, 9.943], [5.509, 14.198, 3.391], [0.024, 6.855, 6.878], [10.446, 8.197, 11.051], [11.048, 4.931, 3.494], [8.234, 7.312, 4.278], [10.741, 6.211, 7.137], [14.181, 12.479, 1.355], [14.085, 4.548, 13.344]], "Te": [[6.697, 2.485, 0.081], [1.829, 7.446, 12.209], [9.235, 13.83, 1.809], [10.126, 4.368, 11.964], [3.365, 9.638, 9.589], [4.457, 8.409, 6.559], [6.17, 7.208, 10.686], [0.681, 1.319, 6.859], [1.293, 1.148, 13.307], [12.609, 1.496, 1.693]]}}, "structure_relaxed_by_dft": {"cubic_cell_side_angstrom": 14.604, "positions_angstrom": {"Ga": [[1.868, 13.704, 7.651], [8.102, 1.888, 9.394], [11.433, 11.322, 5.032], [4.581, 3.717, 10.111], [6.437, 3.375, 6.11], [4.283, 6.516, 12.495], [0.575, 11.529, 4.713], [1.571, 11.416, 10.702], [0.188, 13.308, 13.727], [3.743, 12.233, 13.4], [8.75, 9.651, 3.244], [13.112, 0.1, 6.367], [6.723, 10.141, 6.785], [2.081, 13.235, 1.966], [13.498, 11.446, 8.085], [12.566, 2.856, 4.007], [13.764, 14.387, 10.271], [4.609, 1.092, 7.533], [5.314, 6.65, 8.455], [4.039, 1.664, 3.683]], "Sb": [[0.905, 2.556, 1.572], [12.546, 7.707, 8.823], [6.795, 11.407, 0.577], [6.933, 14.363, 12.481], [1.424, 4.853, 11.346], [8.144, 6.037, 13.55], [7.429, 11.549, 4.589], [14.575, 5.85, 2.833], [9.346, 11.168, 8.435], [6.007, 4.567, 1.942], [5.763, 7.156, 4.41], [10.862, 5.04, 1.3], [13.3, 7.713, 4.723], [11.783, 10.867, 11.593], [5.885, 10.695, 10.949], [7.879, 0.636, 4.061], [13.11, 4.67, 7.537], [12.477, 7.332, 12.778], [8.917, 5.219, 9.36], [10.365, 2.187, 0.184], [3.165, 8.021, 1.549], [13.39, 2.216, 12.841]], "Se": [[14.028, 10.279, 10.158], [10.088, 3.048, 8.738], [3.866, 13.869, 0.46], [12.025, 9.983, 6.974], [12.823, 13.563, 12.351], [8.678, 6.321, 1.538], [1.521, 11.334, 13.091], [2.736, 12.012, 3.861], [8.633, 14.489, 10.569], [13.739, 2.165, 10.276], [8.173, 12.181, 13.082], [2.564, 6.172, 3.256], [11.951, 7.343, 0.72], [9.45, 12.483, 5.994], [4.948, 10.159, 13.733], [6.794, 11.936, 8.481], [1.067, 11.443, 7.113], [8.361, 9.453, 0.823], [4.922, 9.21, 3.05], [0.513, 9.296, 3.867], [1.745, 0.729, 3.27], [7.063, 1.297, 7.252], [3.881, 1.532, 9.726], [12.315, 13.533, 8.474], [13.173, 12.993, 4.564], [3.447, 5.23, 8.665], [4.097, 13.475, 7.009], [7.01, 3.654, 10.625], [4.799, 13.141, 11.331], [1.493, 13.738, 10.12], [0.228, 3.741, 4.373], [4.113, 2.836, 1.591], [12.716, 9.942, 13.727], [3.871, 4.104, 12.434], [11.129, 9.994, 3.144], [8.603, 8.883, 7.645], [7.652, 3.278, 3.986], [7.132, 5.473, 7.156], [11.425, 1.643, 5.705], [5.133, 6.759, 0.201], [4.044, 2.926, 5.827], [13.266, 5.435, 10.053], [5.492, 14.385, 3.768], [0.015, 6.761, 6.887], [10.727, 8.398, 10.947], [11.227, 4.871, 3.809], [8.283, 7.532, 4.399], [10.958, 6.227, 7.301], [14.468, 12.644, 1.328], [14.427, 4.541, 13.427]], "Te": [[7.433, 3.39, 14.326], [1.844, 7.453, 12.295], [8.892, 0.147, 1.387], [10.481, 5.016, 12.324], [3.452, 9.932, 9.736], [4.606, 8.558, 6.712], [6.237, 7.362, 10.833], [0.684, 1.281, 6.959], [1.354, 1.091, 13.566], [12.783, 1.357, 1.823]]}}, "run_times": ["melt and quench on a learned NEP in LAMMPS, and an anneal on PET-MAD-S 1.6, 6 runs (98 to 102 atoms): 700 to 796 s each on 4 vCPUs (Intel Xeon).", "r²SCAN+rVV10 relaxation in VASP, 6 runs (98 to 102 atoms): 403 to 1,443 s each on 16 vCPUs (AMD EPYC, Intel Xeon).", "r²SCAN response to a field in VASP, 4 runs (98 to 102 atoms): 1,832 to 2,948 s each on 16 vCPUs (AMD EPYC).", "r²SCAN+rVV10 force constants in VASP, 4 runs (98 to 102 atoms): 377 to 1,200 s each on 16 vCPUs (AMD EPYC, Intel Xeon).", "r²SCAN+rVV10 elastic constants in VASP, 6 runs (98 to 102 atoms): 664 to 840 s each on 16 vCPUs (AMD EPYC, Intel Xeon).", "HSE06 levels in VASP, 4 runs (98 to 102 atoms): 135 to 292 s each on 16 vCPUs (AMD EPYC, Intel Xeon).", "r²SCAN optical spectrum in VASP, 4 runs (98 to 102 atoms): 388 to 676 s each on 16 vCPUs (AMD EPYC, Intel Xeon)."]}